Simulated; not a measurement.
{"material": "amorphous Zn₅₁Ga₂₆Mg₂₃ oxide", "family": "amorphous oxide semiconductors", "design": {"base": "Zn", "second": "Ga", "second_percent": 26, "third": "Mg", "third_percent": 23, "fourth": null, "fourth_percent": 0}, "nominal_atomic_percent": {"Ga": 12.21, "Mg": 10.8, "O": 53.05, "Zn": 23.94}, "method": "One cell of this glass, which learned potentials quenched from the melt and DFT then relaxed. One cell's values scatter about the glass's. Springs kept the hot anions from pairing. So fast a quench leaves more disorder than a real glass has, and the composition may really crystallise or unmix. VASP then calculated the cells in r²SCAN+rVV10 at one k-point, without spin. A cell counts as relaxed if no force is over 0.15 eV/Å. A learned potential proposes how the ions follow a strain or a field, and directions in which it slides are pinned. That can leave one cell's modulus a fifth too high. The moduli are Voigt's averages, an upper bound. Neighbours are counted within 1.32 times the cation's usual distance to its three nearest anions, and their means are over the cations. The mean bond length averages each kind of bond's median. The formation energy is from the elements' crystals and molecules, whose runs had their own cutoff and k-meshes, with no correction. The electrons' responses are plain r²SCAN's. The spectrum is of independent electrons on a finer mesh, with the empty bands raised by HSE06's shift. Tauc's line is fitted where α is 30,000 to 200,000 per cm, and no gap is given where it ends well below the cells' lowest transitions. The index is at 633 nm, from ε∞ in a finite field, with that spectrum's dispersion.", "check_against_measurements": {"summary": "Against measurements on dense films and bulk glasses of oxides and oxynitrides, this method's mean error, and its root-mean-square error in a change, were: density 1% low and 5% (45 cases); Young's modulus 18% low and 21% (29 cases); index 1% high and 3% (34 cases); dielectric constant κ 3% low and 37% (76 cases); Tauc gap 13% low and 23% (31 cases, and 1 with no value). Over amorphous materials of all sorts, they were 1% high and 2% for 50 bond lengths, and 1% high and 13% for 53 coordination numbers. No formation energy or thermal conductivity was compared.", "properties": {"density": {"bar": "met", "least_change_taken_as_resolved": "12%"}, "Young's modulus": {"bar": "missed, with an error in a change of 21% (23% among films), against a bar of 11% and 64% for predicting no change", "least_change_taken_as_resolved": "26%"}, "refractive index": {"bar": "missed, with an error in a change of 4.1% among films, against a bar of 3.5% and 19% for predicting no change", "least_change_taken_as_resolved": "7%"}, "dielectric constant κ": {"bar": "missed, with an error in a change of 37% (45% among films), against a bar of 15% and 90% for predicting no change", "least_change_taken_as_resolved": "57%"}, "mean bond length": {"bar": "missed, with an error in a change of 2.7% among films, against a bar of 2% and 22% for predicting no change", "least_change_taken_as_resolved": "4%"}, "mean coordination number": {"bar": "missed, with an error in a change of 13% (15% among films), against a bar of 10% and 69% for predicting no change", "least_change_taken_as_resolved": "17%"}}}, "atoms_in_the_cell": {"Ga": 12, "Mg": 11, "O": 53, "Zn": 24}, "density_g_per_cm3": 4.769, "youngs_modulus_gpa": 102.624, "mean_coordination": 4.191, "mean_bond_length_angstrom": 1.954, "formation_energy_ev_per_atom": -1.969, "bulk_modulus_gpa": 109.904, "shear_modulus_gpa": 38.168, "failures": [], "structure_from_the_learned_potential": {"cubic_cell_side_angstrom": 10.734, "positions_angstrom": {"Ga": [[2.308, 1.725, 2.217], [0.861, 2.623, 10.382], [0.74, 7.873, 1.172], [9.866, 4.261, 6.245], [6.249, 9.617, 0.008], [5.794, 1.647, 9.154], [7.473, 10.48, 2.477], [5.566, 2.023, 3.095], [7.168, 6.847, 9.582], [7.922, 10.223, 8.292], [3.66, 3.802, 10.099], [4.343, 6.855, 0.194]], "Mg": [[9.164, 2.376, 1.423], [2.948, 2.576, 7.673], [2.228, 5.103, 5.353], [5.266, 0.356, 6.354], [5.694, 8.313, 7.476], [1.373, 9.78, 3.866], [9.402, 7.65, 3.172], [9.926, 10.302, 1.325], [3.211, 0.375, 10.261], [1.283, 5.306, 8.453], [4.415, 5.765, 7.683]], "O": [[2.065, 5.43, 3.412], [3.726, 5.12, 0.611], [5.737, 0.304, 2.382], [10.606, 1.235, 0.486], [0.105, 8.939, 2.616], [0.975, 7.246, 8.429], [8.492, 3.65, 0.085], [9.64, 9.635, 8.105], [6.255, 6.133, 0.316], [7.883, 9.952, 0.746], [4.828, 1.818, 7.597], [5.431, 3.183, 10.109], [1.588, 3.189, 1.379], [10.612, 1.776, 8.752], [7.91, 6.321, 3.106], [5.241, 8.429, 1.101], [5.656, 1.557, 4.869], [3.413, 6.525, 6.056], [3.852, 2.66, 2.818], [4.748, 6.182, 3.056], [9.585, 7.694, 5.313], [4.187, 9.497, 6.74], [0.627, 5.351, 6.517], [3.124, 4.497, 8.454], [7.577, 1.172, 8.954], [6.732, 3.307, 2.436], [8.92, 0.843, 2.624], [7.792, 8.974, 3.428], [1.312, 9.013, 5.803], [0.441, 4.34, 9.87], [6.864, 10.02, 6.807], [8.384, 4.828, 5.306], [2.077, 10.041, 9.116], [2.662, 2.229, 9.761], [1.904, 1.152, 6.799], [2.846, 0.194, 1.396], [10.505, 6.34, 1.605], [6.887, 8.767, 9.179], [3.139, 8.857, 3.6], [9.795, 3.512, 2.88], [2.563, 7.642, 0.866], [1.309, 1.034, 3.644], [10.696, 9.035, 10.689], [9.604, 0.456, 5.579], [8.787, 3.975, 7.722], [0.016, 2.872, 5.496], [4.121, 7.313, 9.139], [5.532, 4.746, 6.219], [3.048, 3.423, 5.786], [8.926, 6.608, 9.702], [5.129, 0.145, 10.027], [6.27, 7.612, 5.6], [6.356, 6.329, 8.057]], "Zn": [[2.956, 7.086, 2.821], [4.956, 3.036, 5.797], [7.336, 9.258, 5.18], [1.898, 2.119, 5.094], [3.352, 8.335, 5.457], [0.576, 4.625, 2.405], [2.375, 10.116, 7.195], [8.132, 4.382, 3.37], [0.23, 10.701, 9.49], [7.22, 4.81, 7.099], [3.652, 4.535, 2.486], [2.414, 8.173, 9.32], [9.993, 9.456, 6.031], [0.545, 7.288, 6.446], [9.726, 5.238, 0.061], [7.892, 6.67, 5.14], [9.968, 1.705, 4.058], [4.169, 9.794, 2.217], [10.646, 1.403, 6.886], [10.059, 7.998, 9.16], [6.645, 4.112, 0.61], [5.106, 6.161, 4.947], [6.379, 6.997, 2.223], [8.908, 2.698, 9.129]]}}, "structure_relaxed_by_dft": {"cubic_cell_side_angstrom": 10.703, "positions_angstrom": {"Ga": [[2.271, 1.705, 2.194], [0.864, 2.616, 10.334], [0.742, 7.857, 1.169], [9.841, 4.253, 6.225], [6.243, 9.595, 0.012], [5.789, 1.656, 9.126], [7.457, 10.452, 2.472], [5.533, 2.001, 3.078], [7.154, 6.826, 9.548], [7.912, 10.196, 8.27], [3.647, 3.796, 10.07], [4.342, 6.835, 0.184]], "Mg": [[9.171, 2.372, 1.429], [2.933, 2.571, 7.645], [2.229, 5.08, 5.34], [5.242, 0.351, 6.35], [5.672, 8.288, 7.47], [1.373, 9.749, 3.857], [9.381, 7.617, 3.166], [9.906, 10.274, 1.329], [3.208, 0.372, 10.219], [1.276, 5.3, 8.424], [4.407, 5.742, 7.646]], "O": [[2.061, 5.423, 3.415], [3.699, 5.114, 0.615], [5.713, 0.293, 2.334], [10.59, 1.231, 0.504], [0.102, 8.919, 2.621], [0.983, 7.232, 8.394], [8.47, 3.631, 0.11], [9.631, 9.605, 8.071], [6.244, 6.112, 0.317], [7.891, 9.919, 0.74], [4.811, 1.825, 7.57], [5.426, 3.194, 10.074], [1.581, 3.195, 1.368], [10.592, 1.771, 8.733], [7.886, 6.305, 3.094], [5.237, 8.399, 1.101], [5.631, 1.509, 4.846], [3.412, 6.497, 6.031], [3.817, 2.634, 2.811], [4.736, 6.16, 3.034], [9.562, 7.667, 5.3], [4.168, 9.466, 6.732], [0.64, 5.332, 6.498], [3.109, 4.49, 8.421], [7.572, 1.178, 8.941], [6.688, 3.303, 2.441], [8.897, 0.85, 2.621], [7.766, 8.939, 3.418], [1.29, 8.998, 5.775], [0.436, 4.336, 9.835], [6.828, 9.993, 6.802], [8.35, 4.81, 5.291], [2.074, 10.012, 9.09], [2.663, 2.214, 9.726], [1.886, 1.151, 6.777], [2.818, 0.172, 1.374], [10.473, 6.327, 1.618], [6.879, 8.736, 9.152], [3.128, 8.838, 3.595], [9.769, 3.509, 2.883], [2.566, 7.627, 0.859], [1.284, 1.015, 3.632], [10.658, 9.016, 10.659], [9.494, 0.473, 5.584], [8.774, 3.97, 7.715], [0.029, 2.859, 5.481], [4.132, 7.297, 9.091], [5.519, 4.72, 6.19], [3.045, 3.405, 5.767], [8.913, 6.577, 9.671], [5.116, 0.145, 9.991], [6.242, 7.603, 5.588], [6.338, 6.304, 8.022]], "Zn": [[2.95, 7.066, 2.817], [4.952, 3.007, 5.777], [7.295, 9.252, 5.163], [1.904, 2.1, 5.063], [3.342, 8.307, 5.447], [0.58, 4.62, 2.407], [2.352, 10.083, 7.173], [8.096, 4.368, 3.36], [0.236, 10.661, 9.462], [7.198, 4.78, 7.084], [3.638, 4.509, 2.479], [2.421, 8.149, 9.296], [9.953, 9.443, 5.987], [0.537, 7.268, 6.42], [9.695, 5.222, 0.083], [7.856, 6.654, 5.13], [9.907, 1.715, 4.068], [4.149, 9.751, 2.202], [10.602, 1.396, 6.867], [10.034, 7.973, 9.124], [6.625, 4.112, 0.622], [5.101, 6.137, 4.919], [6.364, 6.989, 2.211], [8.894, 2.699, 9.119]]}}, "run_times": ["melt and quench on the learned potential PET-MAD-S 1.6 (with VASP's single points, to correct its pressure), 6 runs (96 to 100 atoms): 1,745 to 8,418 s each on 16 vCPUs (AMD EPYC, Intel Xeon).", "r²SCAN+rVV10 relaxation in VASP, 6 runs (96 to 100 atoms): 537 to 1,236 s each on 16 vCPUs (AMD EPYC, Intel Xeon).", "r²SCAN response to a field in VASP, 4 runs (96 to 100 atoms): 859 to 2,006 s each on 16 vCPUs (AMD EPYC, Intel Xeon).", "r²SCAN+rVV10 force constants in VASP, 4 runs (96 to 100 atoms): 753 to 1,654 s each on 16 vCPUs (AMD EPYC, Intel Xeon).", "r²SCAN+rVV10 elastic constants in VASP, 6 runs (96 to 100 atoms): 1,970 to 2,259 s each on 16 vCPUs (AMD EPYC, Intel Xeon).", "HSE06 levels in VASP, 4 runs (96 to 100 atoms): 240 to 309 s each on 16 vCPUs (AMD EPYC, Intel Xeon).", "r²SCAN optical spectrum in VASP, 4 runs (96 to 100 atoms): 1,376 to 1,910 s each on 16 vCPUs (AMD EPYC)."]}